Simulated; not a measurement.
{"formula": "NbOBr3", "space_group": "P-42_1m", "property": "Bader charges", "method": {"name": "r²SCAN+rVV10, with Bader's analysis of the density", "program": "our DFT code", "known_error": "In our tests on over 100 crystals, our DFT code's and VASP's mean charges of an element differed by 0.01 e in the median, and by about 0.3 e at most, in perchlorates, where our DFT code's match a calculation with all the electrons."}, "notes": ["Sites are numbered by element in the order of the structure's list, and are given only where an element's atoms differ by 0.05 e or more.", "A Bader charge is not an oxidation state: in a salt it's usually smaller, and in an alloy it also counts how the atoms share the space.", "Our own script averages the atoms' charges, and gives any maximum of the density on a bond between two like atoms of a non-metal or metalloid to those atoms.", "The remaining notes are on the crystal's structure and ground state.", "The gap of a halide in r²SCAN+rVV10 is typically 25 to 35% too narrow, by our tests."], "values": {"mean_charges_e": {"Nb": 2.42, "O": -1.08, "Br": -0.45}, "charges_of_unlike_sites_e": {"Br1": -0.52, "Br2": -0.41}, "mean_basin_volumes_Å3": {"Nb": 11.3, "O": 14.7, "Br": 34.7}}, "structure": {"cell": {"a": 11.576, "c": 3.884}, "sites": [["Nb", "4e", 0.1255, 0.6255, 0.204], ["O", "4e", 0.1153, 0.6153, 0.7458], ["Br", "4e", 0.3933, 0.8933, 0.7381], ["Br", "8f", 0.1058, 0.8346, 0.2532]], "relaxed_in": "r²SCAN+rVV10", "starting_structure": "a calculated one from the Materials Project"}, "ground_state": {"method": "r²SCAN+rVV10", "program": "our DFT code", "energy_above_hull_meV_per_atom": 0, "magnetic_order": "none"}, "run_times": {"this_property": ["Our DFT code, r²SCAN+rVV10 single point with Bader charges (20 atoms, 80 k-points): 49 s on 4 vCPUs (AMD EPYC)."]}}